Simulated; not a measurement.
{"formula": "Hf2ZrNiPd3As4", "space_group": "Pm", "property": "Seebeck coefficient against doping and temperature", "of": {"carriers": "electrons"}, "method": {"name": "Boltzmann equation at a constant relaxation time, on r²SCAN's bands with spin–orbit coupling", "program": "The DFT code and BoltzTraP2 26.3.1", "known_error": "In our tests on six undoped semimetals at 300 K, it had the wrong sign in four, and missed the measured coefficients by 9 to 177 μV/K. In later tests with the DFT code on ScAs and WSi₂, whose bands overlap by over 1 eV, it had the right signs, and missed their small coefficients by up to 7 μV/K. Our only test on a doped crystal whose bands overlap by over 0.1 eV in r²SCAN was Cu₃SbSe₄, which is really a semiconductor, and there it missed measured coefficients by up to 340 μV/K."}, "notes": ["BoltzTraP2 interpolated the bands from 648 k-points that symmetry leaves distinct, and misses further points near the edges by about 3 meV.", "Each mass is that of one parabolic band with as many electrons and the same conductivity or Seebeck coefficient. Those are of the electrons alone, and count the undoped crystal's own among them.", "The values without an axis are for grains of all orientations side by side. In so low a symmetry the axes are the conductivity's principal ones, which are found anew at each doping and temperature.", "While one sign of carrier conducts, the coefficient depends on how the relaxation time changes with energy, and not on its length. The second set of values has scattering in proportion to the density of states, which in doped crystals missed measurements by more, nearly always falling short, and sometimes had the wrong sign. Among undoped semimetals it had the measured sign in CoSi, NbP, NbAs, TaAs and ScAs, but on r²SCAN's bands not in Fe₂VAl.", "Doping only moves the Fermi level in the static crystal's bands, which is crude at 10²¹ per cm³. Phonon drag and polarons are left out, and whether the crystal can be so doped or so heated isn't calculated."], "caution": "Some of these results are doubtful; see the notes after them.", "structure": {"cell": {"a": 6.611, "b": 3.879, "c": 7.513, "beta": 90.32}, "sites": [["Hf", "1a", 0, 0, 0], ["Hf", "1b", 0.0744, 0.5, 0.6192], ["Zr", "1a", 0.5112, 0, 0.138], ["Ni", "1a", 0.9177, 0, 0.369], ["Pd", "1a", 0.4053, 0, 0.7518], ["Pd", "1b", 0.1679, 0.5, 0.2511], ["Pd", "1b", 0.7038, 0.5, 0.8794], ["As", "1a", 0.3053, 0, 0.4374], ["As", "1a", 0.7961, 0, 0.6702], ["As", "1b", 0.2896, 0.5, 0.9374], ["As", "1b", 0.7816, 0.5, 0.2222]], "relaxed_in": "r²SCAN", "starting_structure": "a calculated one from the Open Quantum Materials Database"}, "values": {"net_doping_per_cm3": [1e+18, 1e+19, 1e+20, 1e+21], "seebeck_coefficient_microvolt_per_K": {"300 K": [-5, -5, -10, -25], "600 K": [2, 2, -5, -47], "900 K": [1, 1, -5, -49]}, "seebeck_coefficient_with_scattering_by_density_of_states_microvolt_per_K": {"300 K": [9, 9, 2, -2], "600 K": [21, 21, 18, 8], "900 K": [29, 29, 28, 21]}, "seebeck_coefficient_by_axis_microvolt_per_K": {"best conducting": {"300 K": [-7, -7, -10, -18], "600 K": [12, 11, 5, -28], "900 K": [24, 23, 19, -18]}, "second": {"300 K": [-15, -15, -21, -31], "600 K": [-23, -24, -31, -59], "900 K": [-36, -36, -41, -69]}, "third": {"300 K": [24, 24, 21, -45], "600 K": [21, 20, 13, -97], "900 K": [-9, -10, -19, -106]}}, "conductivity_over_relaxation_time_1e18_per_ohm_m_s": {"300 K": [16, 16, 16, 23], "600 K": [19, 19, 19, 23], "900 K": [22, 22, 22, 25]}, "conductivity_over_relaxation_time_by_axis_1e18_per_ohm_m_s": {"best conducting": {"300 K": [28, 28, 28, 36], "600 K": [32, 32, 32, 36], "900 K": [37, 37, 37, 37]}, "second": {"300 K": [15, 15, 15, 26], "600 K": [17, 17, 18, 26], "900 K": [20, 20, 20, 26]}, "third": {"300 K": [6.4, 6.3, 6.1, 5.8], "600 K": [7.4, 7.3, 7.2, 8.4], "900 K": [9.2, 9.2, 9.2, 11]}}, "undoped_seebeck_coefficient_microvolt_per_K": {"300 K": -5, "600 K": 2, "900 K": 1}, "undoped_seebeck_coefficient_with_scattering_by_density_of_states_microvolt_per_K": {"300 K": 10, "600 K": 21, "900 K": 29}, "undoped_seebeck_coefficient_by_axis_microvolt_per_K": {"best conducting": {"300 K": -7, "600 K": 12, "900 K": 24}, "second": {"300 K": -15, "600 K": -23, "900 K": -36}, "third": {"300 K": 24, "600 K": 21, "900 K": -9}}, "undoped_conductivity_over_relaxation_time_1e18_per_ohm_m_s": {"300 K": 16, "600 K": 19, "900 K": 22}, "undoped_conductivity_over_relaxation_time_by_axis_1e18_per_ohm_m_s": {"best conducting": {"300 K": 28, "600 K": 32, "900 K": 37}, "second": {"300 K": 15, "600 K": 17, "900 K": 20}, "third": {"300 K": 6.4, "600 K": 7.4, "900 K": 9.2}}, "undoped_carriers_of_each_sign_per_cm3": {"300 K": 2.2e+20, "600 K": 3.1e+20, "900 K": 4.6e+20}, "fermi_level_above_the_conduction_band_bottom_eV": {"300 K": [0.09, 0.09, 0.1, 0.22], "600 K": [0.08, 0.08, 0.09, 0.2], "900 K": [0.07, 0.07, 0.08, 0.18]}, "conductivity_mass_in_electron_masses": {"300 K": [0.77, 0.77, 0.83, 1.3], "600 K": [1.0, 1.0, 1.1, 1.5], "900 K": [1.4, 1.4, 1.4, 1.7]}, "seebeck_mass_in_electron_masses": {"300 K": [1.2, 1.2, 1.2, 1.2], "600 K": [1.3, 1.3, 1.3, 1.5], "900 K": [1.5, 1.5, 1.5, 1.6]}, "highest_power_factor_over_relaxation_time_1e10_W_per_m_K2_s": {"300 K": 1.5, "600 K": 5.2, "900 K": 5.9}, "doping_at_that_power_factor_per_cm3": {"300 K": 1e+21, "600 K": 1e+21, "900 K": 1e+21}, "seebeck_coefficient_at_that_power_factor_microvolt_per_K": {"300 K": -25, "600 K": -47, "900 K": -49}, "overlap_of_these_bands_eV": 0.24}, "ground_state": {"method": "r²SCAN", "program": "dft", "energy_above_hull_meV_per_atom": 15, "magnetic_order": "none"}, "notes_on_the_results": {"notes": ["The undoped crystal's own electrons and holes change the coefficient by 10 μV/K or more up to 10²⁰ per cm³ at 300 K, up to 10²¹ at 600 K and up to 10²¹ at 900 K, and the second set's often at heavier doping and lower temperature too. Those values, of which some even have their sign reversed, hang on the overlap, and on giving electrons and holes the same relaxation time. r²SCAN can close a real gap. HSE06 gives these bands no gap.", "The bands have an overlap of 0.24 eV, against an overlap of 0.25 eV without spin–orbit coupling. A narrow gap or an overlap can change much with the method, and these results with it.", "Within 0.3 eV of their bottom, the conduction bands have minima at a point near k = (0.12, 0, 0.33) (2 valleys, in one spin–orbit branch), at a point near k = (0.38, 0, 0.48) (2 valleys, in one spin–orbit branch, 0.01 eV higher), at a point near k = (0.08, 0, 0.33) (2 valleys, in one spin–orbit branch, 0.02 eV higher), at a point near k = (0.43, 0, −0.48) (2 valleys, in one spin–orbit branch, 0.03 eV higher) and further off at other points. Here k is in the reciprocal axes of the conventional cell. Valleys with a barrier of under 15 meV between them count as one. Where the coupling parts the spins, a valley that is named for a point may lie beside it.", "If the real crystal has a gap, even HSE06 may leave it too narrow or closed, since the structure was relaxed without one, which can move the bonds that set it.", "The undoped values hang on the overlap, and the coefficient above all on the assumption that electrons and holes have the same relaxation time. At 300 K the two sets disagree even in its sign, so the bands alone don't settle it.", "The highest power factor is sought among the dopings of 10¹⁷ to 10²¹ per cm³ that give the coefficient the carriers' own sign, and leave the Fermi level within 0.5 eV of the overlap. At 300, 600 and 900 K it is still rising at one of those limits. At 300, 600 and 900 K its coefficient is under 100 μV/K in size, so the carriers' own conduction of heat would leave a poor thermoelectric."]}, "run_times": {"this_property": ["r²SCAN+SOC single point with band energies, 6 runs (11 atoms, 280 k-points): from 68 s (bands at 113 k-points) to 2.5 min (bands at 137 k-points) on 16 vCPUs, summing to 9.2 min.", "BoltzTraP2, band interpolation and Boltzmann transport (11 atoms, 20 bands, 648 irreducible k-points): 33 s on 4 vCPUs (Intel Xeon).", "BoltzTraP2, band interpolation and search for valleys (11 atoms, 20 bands, 648 irreducible k-points): 25 s on 4 vCPUs (Intel Xeon).", "Together these used 2.5 vCPU-hours."]}}